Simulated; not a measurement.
{"formula": "Ba5ScS6", "space_group": "C2/m", "property": "Bader charges", "method": {"name": "r²SCAN+rVV10, with Bader's analysis of the density", "program": "our DFT code", "known_error": "In our tests on over 100 crystals, our DFT code's and VASP's mean charges of an element differed by 0.01 e in the median, and by about 0.3 e at most, in perchlorates, where our DFT code's match a calculation with all the electrons."}, "notes": ["A Bader charge is not an oxidation state: in a salt it's usually smaller, and in an alloy it also counts how the atoms share the space.", "Our own script averages the atoms' charges, and gives any maximum of the density on a bond between two like atoms of a non-metal or metalloid to those atoms.", "Electrons between the atoms, as in an electride, count as an atom's unless the density has a maximum there."], "values": {"mean_charges_e": {"Ba": 1.38, "Sc": 1.86, "S": -1.46}, "mean_basin_volumes_Å3": {"Ba": 27.5, "Sc": 11.8, "S": 33.6}}, "structure": {"cell": {"a": 7.575, "b": 13.07, "c": 7.526, "beta": 109.67}, "sites": [["Ba", "2a", 0, 0, 0], ["Ba", "4g", 0, 0.3285, 0], ["Ba", "4h", 0, 0.1657, 0.5], ["Sc", "2d", 0, 0.5, 0.5], ["S", "4i", 0.2824, 0, 0.729], ["S", "8j", 0.2227, 0.3521, 0.725]], "relaxed_in": "r²SCAN+rVV10", "starting_structure": "a calculated one from the Alexandria database"}, "ground_state": {"method": "r²SCAN+rVV10", "program": "our DFT code", "energy_above_hull_meV_per_atom": 94, "magnetic_order": "none"}, "notes_on_the_results": {"notes": ["The remaining notes are on the crystal's structure and ground state.", "The ground state's Fermi level lies about 0.6 eV above a gap of about 2.2 eV, with 1 electron between them for every 12 atoms."]}, "run_times": {"this_property": ["Our DFT code, r²SCAN+rVV10 single point with Bader charges (12 atoms, 294 k-points): 16 s on 16 vCPUs (Intel Xeon)."]}}